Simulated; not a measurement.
{"formula": "CoTi4S8", "space_group": "C2/m", "property": "orbital make-up of the electronic states", "method": {"name": "r²SCAN, with Löwdin's projections of the states", "program": "our DFT code", "known_error": "In our tests on 61 crystals, our DFT code and VASP agreed within 0.05 eV on a centre and 1 point on a share nine times in ten, but another choice of orbitals often changes a share by 10 to 60% of itself, and typically moves a centre by 0.1 eV, or by 0.3 for an early metal's d and 0.7 for a metal's p."}, "notes": ["Our DFT code projects the states on free atoms' orbitals, made orthogonal by Löwdin's method, and our own script averages over energy, so counts and shares are approximate.", "A shell's centre is the mean energy of the middle 80% of its filled states, over all its element's atoms, and its marks are the means around their 10% and 90% points. Its count includes its share of the bonds, so a formally empty shell has one too.", "Energies are from the Fermi level, and states are counted down to −12 eV, or −17 for Ti 3d and S 3p. A shell may have gaps between its marks, so its centre is a mean and needn't be a level. Weight in a distant band can pull a mark far out, and the centre too.", "Densities of states are of both spins, and are converged to about 5%, except beside narrow peaks and in dips. Those at the Fermi level are averaged over about 0.1 eV, so beside a steep edge they take in its tail.", "The rest of the states lies in shells that aren't named, such as most elements' outer s, or in no orbital, as between the atoms. Most metals' empty p shells aren't projected on, so their neighbours' counts and shares take in part of that weight.", "The remaining notes are on the crystal's structure and ground state.", "Without a U, r²SCAN can turn an insulating sulfide or selenide with moments into a metal, as r²SCAN did GaV₄S₈ in our tests, though most such metals had no gap in HSE06 either.", "r²SCAN can give a metal moments that are too large, or that the real one lacks, and can choose the wrong order."], "caution": "The crystal's structure or ground state is in some doubt; see the notes after the results.", "values": {"filled_shells": {"Co 3d": {"electrons_per_atom": 7.6, "centre_eV": -2.11, "lower_mark_eV": -4.8, "upper_mark_eV": -0.8}, "Ti 3d": {"electrons_per_atom": 2.7, "centre_eV": -3.55, "lower_mark_eV": null, "upper_mark_eV": -0.8}, "S 3p": {"electrons_per_atom": 4.6, "centre_eV": -3.83, "lower_mark_eV": -5.7, "upper_mark_eV": -1.8}}, "states_at_the_fermi_level_per_eV_per_atom": 0.3, "mean_states_per_eV_per_atom_in_ranges_from_the_fermi_level": {"−1.5 to 0 eV": 0.35, "−0.3 to 0 eV": 0.22, "0 to 0.3 eV": 0.48, "0 to 1.5 eV": 0.87}, "shares_at_the_fermi_level_percent": {"Ti 3d": 74, "S 3p": 15, "Co 3d": 7, "the rest": 5}, "states_at_the_fermi_level_per_eV_per_atom_of_its_element": {"Co 3d": 0.26, "Ti 3d": 0.72, "S 3p": 0.073}}, "structure": {"cell": {"a": 11.38, "b": 6.829, "c": 8.179, "beta": 133.77}, "sites": [["Co", "2a", 0, 0, 0], ["Ti", "4h", 0, 0.258, 0.5], ["Ti", "4i", 0.2565, 0, 0.0051], ["S", "4i", 0.0359, 0, 0.329], ["S", "4i", 0.4562, 0, 0.666], ["S", "8j", 0.2067, 0.2465, 0.1669]], "relaxed_in": "r²SCAN", "starting_structure": "a calculated one from the Materials Project"}, "ground_state": {"method": "r²SCAN", "program": "our DFT code", "energy_above_hull_meV_per_atom": 0, "magnetic_order": "ferromagnetic", "kind_of_order_is_decided_in_this_method": false}, "notes_on_the_results": {"notes": ["Part of Ti 3d lies far down, among the s bands, which pull its lower mark down to −8.5 eV, so that isn't given as a value.", "Within 1.5 eV of the Fermi level the density of states, per eV and atom and averaged over about 0.1 eV, is highest (1.50) at the upper end of that range. Within 1.5 eV of the Fermi level it is lowest (0.081) at −0.40 eV.", "The remaining notes are on the crystal's structure and ground state.", "The magnetic order is undecided, since the lowest states are too close to rank with confidence."]}, "run_times": {"this_property": ["Our DFT code, r²SCAN single point with density of states (13 atoms, 7×7×7 k-mesh, 13×13×13 k-mesh for the density of states, spin-polarised): 3.5 min on 16 vCPUs (Intel Xeon)."]}}